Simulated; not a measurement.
{"formula": "LiYb(CO3)2", "space_group": "C2/c", "property": "altermagnetism and spin splitting", "method": {"name": "r²SCAN", "program": "dft", "known_error": "Its classing of a given order agreed with a second analysis for all 137 antiferromagnets in our tests, so it is as sure as the calculated order and structure."}, "notes": ["These values belong to the calculated collinear order, which may well not be the real one, and another order would have others.", "The values leave out spin–orbit coupling.", "The remaining notes are on the crystal's structure and ground state.", "r²SCAN binds trivalent Yb too weakly, by about 0.6 eV for each Yb atom beyond its usual error, and divalent YbCl₂ by 0.4, in our tests against measurement. It also puts Yb's filled 4f levels too high, which narrows the gap of a compound of divalent Yb or closes it.", "Beside the open 4f shell of trivalent Ce, Eu or Yb, the gap in r²SCAN usually opens at the 4f levels, and was 4 to 8 times too narrow in our tests on five oxides.", "r²SCAN can choose the wrong magnetic order, or give one to a crystal that really has none."], "structure": {"cell": {"a": 9.585, "b": 7.551, "c": 6.675, "beta": 123.56}, "sites": [["Li", "4e", 0, 0.2484, 0.25], ["Yb", "4e", 0, 0.8089, 0.25], ["C", "8f", 0.2285, 0.4504, 0.6303], ["O", "8f", 0.1177, 0.3312, 0.5638], ["O", "8f", 0.1183, 0.0729, 0.1899], ["O", "8f", 0.1994, 0.4025, 0.0198]], "relaxed_in": "r²SCAN", "starting_structure": "a guess, made by putting other elements into another crystal's structure, and relaxing or resizing it with learned potentials"}, "values": {"is_altermagnet": false, "largest_spin_moment_within_a_sphere_μB": 0.88}, "ground_state": {"method": "r²SCAN", "program": "dft", "energy_above_hull_meV_per_atom": 0, "magnetic_order": "antiferromagnetic"}, "notes_on_the_results": {"notes": ["In the calculated order, spins are opposed in all of the Yb–Yb pairs at 4.15 Å and in all at 4.41 Å. The real crystal's pattern can be another.", "It isn't an altermagnet, since an inversion takes one spin's atoms to the other's, which makes the two spins' bands the same at every k-point. None of the orders that were searched is one."]}}